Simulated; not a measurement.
{"formula": "Na2TlNpBr6", "space_group": "R3", "property": "band gap", "method": {"name": "HSE06, without phonons or spin–orbit coupling", "program": "dft", "known_error": "We have no test on such magnets, and in our tests on four magnetic dioxides of actinides HSE06 missed the measured gap by 0.3 eV on average."}, "notes": ["The least direct gap is taken within one spin.", "Spin–orbit coupling, which is left out, splits a partly filled f shell, and may change this gap markedly.", "Coordinates of k are in the reciprocal axes of the conventional cell.", "The remaining notes are on the crystal's structure and ground state.", "A partly filled 5f shell has several states in r²SCAN, and a calculation can end in one that is up to 0.1 eV per atom above the lowest, with another gap and another ranking of the magnetic orders.", "The ground state's moments on neptunium are the spins alone, without the orbital moments that spin–orbit coupling brings. The real moments on neptunium, and their order, may be quite different, or they may vanish.", "r²SCAN puts the filled 5f levels of neptunium too high and the empty ones too low, so the real gap may be much wider than r²SCAN's, as it was by 1.5 to 2 eV in our tests of three dioxides.", "r²SCAN+rVV10 can choose the wrong magnetic order, or give one to a crystal that really has none."], "caution": "The crystal's structure or ground state is in some doubt; see the notes after the results.", "values": {"band_gap_eV": 3.78, "gap_type": "indirect, but nearly direct", "valence_top_at": "Γ", "conduction_bottom_at": "zone-boundary point k = (0, 0, 1.5)", "least_direct_gap_eV": 3.8, "least_direct_gap_at": "Γ", "band_gap_with_spin_orbit_eV": null}, "structure": {"cell": {"a": 7.488, "c": 20.487}, "sites": [["Na", "3a", 0, 0, 0], ["Na", "3a", 0, 0, 0.4857], ["Tl", "3a", 0, 0, 0.1995], ["Np", "3a", 0, 0, 0.6788], ["Br", "9b", -0.0063, 0.3381, 0.417], ["Br", "9b", 0.0138, 0.6037, 0.2522]], "relaxed_in": "r²SCAN+rVV10", "starting_structure": "a calculated one from the Alexandria database"}, "ground_state": {"method": "r²SCAN+rVV10", "program": "dft", "energy_above_hull_meV_per_atom": 60, "band_gap_eV": 1.92, "band_gap_with_spin_orbit_eV": 1.87, "magnetic_order": "ferromagnetic", "kind_of_order_is_decided_in_this_method": false}, "notes_on_the_results": {"notes": ["Both edges belong to the majority spin.", "HSE06 with spin–orbit coupling isn't set up here for magnets. The change that the coupling makes in r²SCAN+rVV10 would leave a gap of 3.73 eV, but what it does to this partly filled shell there needn't hold in HSE06.", "The remaining notes are on the crystal's structure and ground state.", "The magnetic order is undecided, since the lowest states are too close to rank with confidence. The spins lie 7.5 Å or more apart and hardly couple, so they would be paramagnetic at all but the lowest temperatures."]}, "run_times": {"this_property": ["HSE06 single point with band energies, 2 runs (10 atoms, 25 k-points, bands at 3 k-points, spin-polarised): 3.0 to 6.0 min each on 16 vCPUs (Intel Xeon).", "PBEsol+U single point, 2 runs (10 atoms, 2×2×2 k-mesh, spin-polarised): 11 to 89 s each on 4 vCPUs (Intel Xeon).", "PBEsol+U search for the lowest filling of the orbitals (10 atoms, 2×2×2 k-mesh, spin-polarised, light settings): 64 s on 4 vCPUs (Intel Xeon).", "Together these used 2.6 vCPU-hours."]}}